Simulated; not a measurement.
{"formula": "Cu2ZnSnSe3S", "space_group": "P1", "property": "point defect", "of": {"defect": "S vacancy"}, "method": {"name": "DD-RSH-CAM supercell at one k-point, with the atoms held where r²SCAN left them after a search in PBEsol, and corrected for its size", "program": "VASP 6.6.1, with our DFT code for the band gap and the permittivities, and pydefect 0.10.1 for the correction", "known_error": "Seven anion vacancies' levels were 0.2 eV from measured ones on average."}, "notes": ["The remaining notes are on the crystal's structure and ground state.", "r²SCAN puts Cu's and Ag's filled d levels too high, so such a compound's gap is typically 0.6 to 1.1 eV too narrow, and can close."], "caution": "Some of these results are doubtful; see the notes after them.", "structure": {"cell": {"a": 5.625, "b": 5.627, "c": 6.872, "alpha": 114.05, "beta": 113.9, "gamma": 90.16}, "sites": [["Cu", "1a", 0, 0, 0], ["Cu", "1a", 0.2953, 0.7635, 0.5282], ["Zn", "1a", 0.5277, 0.4827, 0.0084], ["Sn", "1a", 0.7702, 0.2402, 0.5157], ["Se", "1a", 0.1623, 0.6411, 0.7755], ["Se", "1a", 0.3739, 0.373, 0.2542], ["Se", "1a", 0.9134, 0.8537, 0.2547], ["S", "1a", 0.6448, 0.1129, 0.7714]], "relaxed_in": "r²SCAN", "starting_structure": "a calculated one from the Materials Project"}, "values": {"host_band_gap_eV": 1.21, "stable_charges": [0], "further_charges_may_be_stable": true, "transition_levels": []}, "ground_state": {"method": "r²SCAN", "program": "our DFT code", "energy_above_hull_meV_per_atom": 16, "magnetic_order": "none"}, "notes_on_the_results": {"notes": ["Those differ slightly, which adds to the error of any difference between the runs, and can by itself fail a check.", "Charges from +2 to 0 were calculated, in a supercell of 48 atoms whose images lie 10.5 Å apart. There, at one mean-value k-point, away from Γ, VASP relaxed six defect structures with PBEsol, and then, with r²SCAN, the best at each charge that the defect held. A relaxation stops, often at its first step in the second functional, once it is predicted to gain under 4 meV more in the first or 8 meV in the second, and that gain is counted. One that runs out of steps may have up to 50 meV left. The size correction (after Kumagai and Oba) uses a static permittivity of 12.4 to 13.3 by axis, from our DFT code's perturbation theory with r²SCAN. That functional gives this crystal a direct gap of only 0.19 eV, so the permittivity is a rough one, from a coarse k-mesh that avoids the points of high symmetry.", "VASP then ran DD-RSH-CAM on one of the defect's structures and on the perfect cell, with the atoms held. Those are the states that were stable in r²SCAN or might become so, and the hybrid hasn't tested any other charge. The valence-band top is the perfect cell's highest level, moved by r²SCAN's step from its k-point to the true top, and the gap of 1.2 eV is DD-RSH-CAM's by our DFT code. These values leave out spin–orbit coupling, which narrows the ground state's gap by 0.02 eV. DD-RSH-CAM's share of exact exchange falls from 100% at short range to 8% at long range, which is the inverse of the crystal's electronic permittivity, and is half way between at 0.4 Å. In our tests DD-RSH-CAM gives Cu₂O its measured gap, but makes those of CuCl, CuBr and CuI 0.5 to 0.8 eV too wide.", "The defect is neutral at every Fermi level, with no level found in the gap. No positive state was found to be stable in the gap. No negative state was found to be stable in the gap.", "Counting from the valence-band top, the study from r²SCAN's energies, in HSE06's gap of 0.9 eV, has no level in the gap.", "At a charge of 0, its 2 nearest Cu (at first 2.27 Å away) move about 0.7 Å outwards, its nearest Zn (at first 2.35 Å away) moves about 0.5 Å outwards, and its nearest Sn (at first 2.48 Å away) moves about 0.6 Å inwards.", "No run was made at a negative charge, since the search stops where PBEsol shows no level of the defect's own for more electrons, so such a state isn't ruled out."]}, "run_times": {"this_property": ["Our DFT code, r²SCAN DFPT permittivity and Born charges with their ground state (8 atoms, 294 k-points, 990-point k-mesh for the density and further k-points of its own for the field's response): 2.2 min on 16 vCPUs (AMD EPYC 9R45).", "Our DFT code, RPA@r²SCAN dielectric matrix at one q-point with its ground state (8 atoms, 4 k-points, 742 empty bands, 150 eV screening cutoff): 30 s on 16 vCPUs (Intel Xeon).", "Our DFT code, DD-RSH-CAM single point (8 atoms, 100 k-points): 2.7 min on 16 vCPUs (AMD EPYC).", "Our DFT code, DD-RSH-CAM's screened stand-in single point with band energies (8 atoms, 100 k-points, bands at 2 k-points): 2.6 min on 16 vCPUs (AMD EPYC).", "Our DFT code, r²SCAN single point (8 atoms, 4×4×4 k-mesh): 30 s on 4 vCPUs (Intel Xeon Platinum 8124M).", "Our DFT code, HSE06 single point with band energies, 2 runs (8 atoms, 100 k-points): 83 s (bands at 2 k-points) and 3.5 min (bands at 7 k-points) on 16 vCPUs.", "Our DFT code, HSE06 single point (8 atoms, 100 k-points): 2.8 min on 16 vCPUs (AMD EPYC).", "Our DFT code, r²SCAN single point with band energies (8 atoms, 5×5×5 k-mesh, bands at 4 k-points): 17 s on 4 vCPUs (Intel Xeon 6975P-C).", "Our DFT code, r²SCAN DFPT permittivity and Born charges with their ground state (8 atoms, 4×4×4 k-mesh): 10 min on 4 vCPUs (AMD EPYC 9R45).", "Our DFT code, r²SCAN DFPT Γ-point phonons with their ground state (8 atoms, 4×4×4 k-mesh): 4.3 min on 4 vCPUs (Intel Xeon 6975P-C).", "pydefect, finite-size charge corrections, 3 runs: 2 to 5 s each on 4 vCPUs (Intel Xeon), summing to 10 s.", "Its runs, timed or not, include those on the perfect crystal, and the semilocal search for the defect's structures."]}}